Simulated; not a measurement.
{"formula": "Ba2VN3", "space_group": "Cmce", "property": "point defect", "of": {"defect": "interstitial N"}, "method": {"name": "DD-RSH-CAM supercell at one k-point, with the atoms held where r²SCAN left them after a search in PBEsol, and corrected for its size", "program": "VASP 6.6.1, with our DFT code for the band gap and the permittivities, and pydefect 0.10.1 for the correction"}, "notes": ["Charges from +3 to −3 were calculated, in a supercell of 72 atoms whose images lie 10.6 Å apart. There, at one mean-value k-point, away from Γ, VASP relaxed 23 defect structures with PBEsol, and then, with r²SCAN, the best at each charge that the defect held. A relaxation stops, often at its first step in the second functional, once it is predicted to gain under 4 meV more in the first or 8 meV in the second, and that gain is counted. One that runs out of steps may have up to 50 meV left. The size correction (after Kumagai and Oba) uses a static permittivity of 18 to 26 by axis.", "VASP then ran DD-RSH-CAM on six of the defect's structures and on the perfect cell, with the atoms held. Those are the states that were stable in r²SCAN or might become so, and the hybrid hasn't tested any other charge. The valence-band top is the perfect cell's highest level, moved by r²SCAN's step from its k-point to the true top, and the gap of 2.8 eV is DD-RSH-CAM's by our DFT code. DD-RSH-CAM's share of exact exchange falls from 100% at short range to 16% at long range, which is the inverse of the crystal's electronic permittivity, and is half way between at 0.4 Å. Where a band edge is made of d levels whose shell isn't full, DD-RSH-CAM's gap can be far too wide: by 1 to 3 eV in the monoxides from MnO to NiO (Liu et al., 2020, J. Phys.: Condens. Matter 32, 015502). In our tests it is 0.7 eV too wide in TiO₂, whose shell is empty, and in LiCoO₂, whose cobalt has no moment, it is 6.5 eV where HSE06 gives 4.2.", "Each charge's spin was chosen at a k-point that splits degenerate levels, and in PBEsol unless another came close there, so a higher one may be the true one. Only its likeliest places were calculated, so a lower one may have been missed. Only the nearest neighbours are listed, so longer bonds may be left out.", "The remaining notes are on the crystal's structure and ground state.", "The gap in r²SCAN is typically 20 to 30% too narrow, by our tests."], "caution": "Some of these results are doubtful; see the notes after them.", "values": {"host_band_gap_eV": 2.85, "stable_charges": [2, 1, 0, -1], "transition_levels": [{"charges": "+2/+1", "above_valence_band_eV": 0.45, "below_conduction_band_eV": 2.39}, {"charges": "+1/0", "above_valence_band_eV": 0.91, "below_conduction_band_eV": 1.93}, {"charges": "0/-1", "above_valence_band_eV": 2.1, "below_conduction_band_eV": 0.75}]}, "structure": {"cell": {"a": 5.885, "b": 11.576, "c": 12.998}, "sites": [["Ba", "8f", 0, 0.0558, 0.1456], ["Ba", "8f", 0, 0.1411, 0.5775], ["V", "8f", 0, 0.245, 0.3321], ["N", "8e", 0.25, 0.277, 0.25], ["N", "8f", 0, 0.0961, 0.3658], ["N", "8f", 0, 0.1665, 0.9426]], "relaxed_in": "r²SCAN", "starting_structure": "a calculated one from the Materials Project"}, "ground_state": {"method": "r²SCAN", "program": "our DFT code", "energy_above_hull_meV_per_atom": 0, "magnetic_order": "none"}, "notes_on_the_results": {"notes": ["As the Fermi level rises through the gap, the defect's charge goes from +2 to +1, then 0, then −1. (+2/+1) lies 0.45 eV above the valence-band top and 2.39 eV below the conduction-band bottom. (+1/0) lies 0.91 eV above the valence-band top and 1.93 eV below the conduction-band bottom. (0/−1) lies 2.10 eV above the valence-band top and 0.75 eV below the conduction-band bottom.", "Counting from the valence-band top, the study from r²SCAN's energies, in HSE06's gap of 2.4 eV, has (+3/+2) at 0.00 eV; (+2/+1) at 0.38 eV; (+1/0) at 0.47 eV; (0/−1) at 1.73 eV. That puts (+3/+2) 2.40 eV, (+2/+1) 2.02 eV, (+1/0) 1.93 eV and (0/−1) 0.67 eV below HSE06's conduction-band bottom.", "At a charge of −1, it has 1 N at 1.40 Å, and one N atom has moved 0.7 Å away from it. At a charge of 0, with one unpaired electron and 79% of the atoms' spin on two N and one V, it has 1 N at 1.34 Å. At a charge of +1, with two unpaired electrons and 59% of the atoms' spin on two N, it has 1 N at 1.22 Å. At a charge of +2, with one unpaired electron and 76% of the atoms' spin on three N and one V, it has 1 N at 1.19 Å.", "At a charge of +3, DD-RSH-CAM leaves a force of 3.8 eV/Å, net of any in the perfect cell, on an atom of a localised state that misses being stable by 0.19 eV, so that state might gain up to some tenths of an eV by relaxing.", "The remaining notes are on the crystal's structure and ground state.", "Learned potentials relaxed some other structures of this formula and put them higher, and DFT didn't calculate them, so one may still be lower."], "on_the_method": {"known_error": "This sort of defect wasn't checked systematically, but donors' levels deeper than 0.1 eV were 0.4 eV from measured ones on average, and anion vacancies' 0.2 eV."}}, "run_times": {"this_property": ["Our DFT code, r²SCAN DFPT permittivity and Born charges with their ground state (24 atoms, 48 k-points, further k-points of its own for the field's response): 66 s on 16 vCPUs (AMD EPYC).", "Our DFT code, RPA@r²SCAN dielectric matrix at one q-point with its ground state (24 atoms, 3 k-points, 1,847 empty bands, 150 eV screening cutoff): 92 s on 16 vCPUs (AMD EPYC).", "Our DFT code, DD-RSH-CAM single point (24 atoms, 24 k-points): 3.7 min on 16 vCPUs (AMD EPYC).", "Our DFT code, DD-RSH-CAM's screened stand-in single point with band energies (24 atoms, 24 k-points, bands at 1 k-point): 4.0 min on 16 vCPUs (AMD EPYC).", "Our DFT code, r²SCAN single point (24 atoms, 24 k-points): 13 s on 4 vCPUs (AMD EPYC).", "Our DFT code, HSE06 single point with band energies (24 atoms, 24 k-points, bands at 1 k-point): 3.1 min on 16 vCPUs (AMD EPYC).", "Our DFT code, r²SCAN single point with band energies (24 atoms, 75 k-points, bands at 4 k-points): 8 s on 16 vCPUs (AMD EPYC).", "Our DFT code, r²SCAN DFPT Γ-point phonons, permittivity and Born charges with their ground state (24 atoms, 48 k-points, further k-points of its own for the field's response): 1.9 min on 16 vCPUs (AMD EPYC).", "pydefect, finite-size charge corrections, 36 runs: 2 to 4 s each on 4 vCPUs, summing to 84 s.", "Its runs, timed or not, include those on the perfect crystal, and the semilocal search for the defect's structures."]}}